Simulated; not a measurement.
{"formula": "Y3Ir2PdIn2Sn", "space_group": "Amm2", "property": "surface energy and work function", "of": {"face": "(0 1 0)", "termination": "half a plane of YPdSn, with In at 1.70 Å beneath it as cut"}, "method": {"name": "r²SCAN on a slab", "program": "dft", "known_error": "In our r²SCAN tests, work functions were 0.2 eV too low on average and up to 0.7 (37 faces of 16 crystals), and five elements' mean surface energies within 21% of measurement; compounds' are untested."}, "notes": ["The surface stress is rough: in our test on one face of a metal, it went from 0.8 to 1.9 N/m with the mesh and the thickness.", "The cut leaves half of one plane on each side, and a face that ends in a whole plane can have very different values.", "The slab is bare and stoichiometric. A learned potential (PET-OMat) chose its cut and starting positions, from which r²SCAN relaxed it. A reconstruction may have been missed, and no other thickness was tried.", "The values leave out spin–orbit coupling."], "values": {"surface_energy_J_per_m2": 1.35, "work_function_eV": 3.86, "tensile_surface_stress_averaged_over_directions_N_per_m": 1.2, "outer_atoms_move_out_from_slab_middle_A": {"Pd": -0.15, "Y": -0.29, "Sn": 0.15}}, "structure": {"cell": {"a": 3.872, "b": 13.085, "c": 7.558}, "sites": [["Y", "2a", 0, 0, 0], ["Y", "4d", 0, 0.206, 0.3831], ["Ir", "4e", 0.5, 0.1646, 0.0916], ["Pd", "2a", 0, 0, 0.585], ["In", "4e", 0.5, 0.1303, 0.719], ["Sn", "2b", 0.5, 0, 0.3298]], "relaxed_in": "r²SCAN", "starting_structure": "a calculated one from the Open Quantum Materials Database", "slab": {"atoms": 36, "thickness_A": 13.1, "surface_cell": {"a": 3.87, "b": 15.12, "gamma": 90.0}}}, "ground_state": {"method": "r²SCAN", "program": "dft", "energy_above_hull_meV_per_atom": 8, "magnetic_order": "none"}, "notes_on_the_results": {"notes": ["The cut breaks 6.8 Pd–In (2.77 Å), 6.8 Y–In (3.34 Å), 6.8 Y–Ir (2.98 Å), 6.8 Y–Pd (3.10 to 3.14 Å), 6.8 Y–Sn (3.34 Å), 3.4 In–In (3.41 Å), 3.4 In–Sn (3.40 Å) and 3.4 Ir–Sn (2.81 Å) bonds per nm², for the two new faces together.", "Another cut of this face gives 1.3 J/m², as the mean of its two sides.", "Another cut of this face gives 1.36 J/m², as the mean of its two sides."]}, "run_times": {"this_property": ["The learned potential PET-OMat, first guess at the structure, which DFT may not use (9 atoms): 10 s on 4 vCPUs (AMD EPYC).", "The learned potential PET-OMat, screening and relaxations of candidate slabs, 3 runs (at most 112 atoms): from 52 s (1 face) to 2.6 min (12 faces) on 16 vCPUs, summing to 4.5 min.", "r²SCAN relaxation in a fixed cell, 7 runs (cell with vacuum, 5 steps): from 20 s (18 atoms, 50 k-points) to 4.7 min (72 atoms, 15 k-points) on 16 vCPUs, summing to 11 min.", "r²SCAN single point, 12 runs: from 21 s (9 atoms, 1,120 k-points) to 5.5 min (72 atoms, 28 k-points, cell with vacuum) on 16 vCPUs, summing to 16 min.", "Together these used 8.3 vCPU-hours.", "These runs were for 7 cuts of its faces together."]}}